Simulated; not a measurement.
{"formula": "RbAt", "space_group": "Fm-3m", "property": "spin–orbit splittings at the band edges", "method": {"name": "r²SCAN with spin–orbit coupling", "program": "dft", "known_error": "In our tests on 11 semiconductors with no atom heavier than tellurium, r²SCAN's split-off energies were typically 5% under the measured ones (in Carrier and Wei, arXiv:cond-mat/0403409), while its gaps are usually too narrow, and its spin splittings have had only one test against measurement (Sakano et al., arXiv:1205.3005)."}, "notes": ["The bands, and so the gap, were made self-consistent with spin–orbit coupling, with no atom moved.", "The crystal has an inversion, which with time reversal keeps every level twofold, so no band's spins are split.", "The remaining notes are on the crystal's structure and ground state.", "Nearly all the compounds of At from which the hull is built are copies of like elements' compounds, so a missing competing phase is likelier than usual.", "Spin–orbit coupling, left out unless a result names it, is strong in At. In our r²SCAN tests it raised four astatides' formation energies by 0.2 eV per At atom, lowered KAtF₄'s by as much, and narrowed the astatides' gaps by up to 0.9 eV.", "The gap in r²SCAN+rVV10 is typically 20 to 30% too narrow, by our tests.", "With spin–orbit coupling a gap in r²SCAN+rVV10 is usually too narrow, so it needn't be nearer the real one than the gap without."], "structure": {"cell": {"a": 7.469}, "sites": [["Rb", "4a", 0, 0, 0], ["At", "4b", 0.5, 0.5, 0.5]], "relaxed_in": "r²SCAN+rVV10", "starting_structure": "a guess, made by putting other elements into another crystal's structure, with its cell estimated from like compounds, by learned potentials and a fit to DFT's volumes"}, "values": {"r²SCAN_gap_without_the_coupling_eV": 3.64, "r²SCAN_gap_with_the_coupling_eV": 2.8, "valence_top_at": "Γ", "conduction_bottom_at": "Γ", "valence_split_off_energy_eV": 3.01, "valence_spin_splitting_meV": 0, "valence_spin_splitting_coefficient_α_eV_Å": 0, "conduction_spin_splitting_meV": 0, "conduction_spin_splitting_coefficient_α_eV_Å": 0}, "ground_state": {"method": "r²SCAN+rVV10", "program": "dft", "energy_above_hull_meV_per_atom": 0, "magnetic_order": "none"}, "notes_on_the_results": {"notes": ["Without the coupling, the valence edge at Γ is a threefold level. With it, the edge there is fourfold, counting spins, and a twofold level lies 3.01 eV lower, which is the split-off energy.", "Without the coupling, the conduction edge isn't a threefold level that lies clear of the other bands, so it gets no split-off energy."]}, "run_times": {"this_property": ["r²SCAN single point, 2 runs (2 atoms): 3 s (5×5×5 k-mesh) and 3 s (7×7×7 k-mesh) on 4 vCPUs (Intel Xeon).", "r²SCAN single point with band energies, 2 runs (2 atoms, 5×5×5 k-mesh): 2 s (bands at 29 k-points) and 2 s (bands at 2 k-points) on 4 vCPUs (Intel Xeon).", "r²SCAN+SOC single point with band energies (2 atoms, 5×5×5 k-mesh, with a search for the band edges over many further k-points): 19 s on 4 vCPUs (Intel Xeon).", "Together these used 1.9 vCPU-minutes."]}}